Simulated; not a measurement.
{"formula": "Sr2LaCu9", "space_group": "R-3m", "property": "orbital make-up of the electronic states", "method": {"name": "r²SCAN, with Löwdin's projections of the states", "program": "our DFT code", "known_error": "In our tests on 61 crystals, our DFT code and VASP agreed within 0.05 eV on a centre and 1 point on a share nine times in ten, but another choice of orbitals often changes a share by 10 to 60% of itself, and typically moves a centre by 0.1 eV, or by 0.3 for an early metal's d and 0.7 for a metal's p."}, "notes": ["Our DFT code projects the states on free atoms' orbitals, made orthogonal by Löwdin's method, and our own script averages over energy, so counts and shares are approximate.", "A shell's centre is the mean energy of the middle 80% of its filled states, over all its element's atoms, and its marks are the means around their 10% and 90% points. Its count includes its share of the bonds, so a formally empty shell has one too.", "Energies are from the Fermi level, and states are counted down to −12 eV, or −17 for La 5d. A shell may have gaps between its marks, so its centre is a mean and needn't be a level. Weight in a distant band can pull a mark far out, and the centre too.", "Densities of states are of both spins, and are converged to about 5%, except beside narrow peaks and in dips. Those at the Fermi level are averaged over about 0.1 eV, so beside a steep edge they take in its tail.", "The rest of the states lies in shells that aren't named, such as most elements' outer s, or in no orbital, as between the atoms. Most metals' empty p shells aren't projected on, so their neighbours' counts and shares take in part of that weight.", "The empty d shell of Sr is projected on for the shares, and not for the counts.", "The d shells of Sr and La are wide enough to take in part of the neighbours' states, so their weight in the filled states and at the Fermi level can be too high.", "The f shell of La is empty in the free atom, so its count is mixed in from other states, and its weight in the filled states and at the Fermi level depends much on the projection."], "structure": {"cell": {"a": 5.296, "c": 25.542}, "sites": [["Sr", "6c", 0, 0, 0.1431], ["La", "3a", 0, 0, 0], ["Cu", "3b", 0, 0, 0.5], ["Cu", "6c", 0, 0, 0.3302], ["Cu", "18h", 0.1607, 0.8393, 0.4114]], "relaxed_in": "r²SCAN", "starting_structure": "a calculated one from the Alexandria database"}, "values": {"filled_shells": {"La 5d": {"electrons_per_atom": 2.5, "centre_eV": -2.61, "lower_mark_eV": -5.3, "upper_mark_eV": -0.2}, "La 4f": {"electrons_per_atom": 0.2, "centre_eV": -2.37, "lower_mark_eV": -4.2, "upper_mark_eV": -0.3}, "Cu 3d": {"electrons_per_atom": 9.8, "centre_eV": -3.05, "lower_mark_eV": -4.0, "upper_mark_eV": -2.2}}, "states_at_the_fermi_level_per_eV_per_atom": 0.54, "mean_states_per_eV_per_atom_in_ranges_from_the_fermi_level": {"−1.5 to 0 eV": 0.4, "−0.3 to 0 eV": 0.48, "0 to 0.3 eV": 0.53, "0 to 1.5 eV": 0.54}, "shares_at_the_fermi_level_percent": {"Sr 4d": 27, "La 5d": 21, "Cu 3d": 17, "La 4f": 1, "the rest": 33}, "states_at_the_fermi_level_per_eV_per_atom_of_its_element": {"Sr 4d": 0.88, "La 5d": 1.38, "La 4f": 0.089, "Cu 3d": 0.12}}, "ground_state": {"method": "r²SCAN", "program": "our DFT code", "energy_above_hull_meV_per_atom": 79, "magnetic_order": "none"}, "notes_on_the_results": {"notes": ["Within 1.5 eV of the Fermi level the density of states, per eV and atom and averaged over about 0.1 eV, is highest (0.66) at +1.00 eV. Within 1.5 eV of the Fermi level it is lowest (0.28) at −1.45 eV."]}, "run_times": {"this_property": ["Our DFT code, r²SCAN single point with density of states, 2 runs (12 atoms, 8×8×8 k-mesh, 15×15×15 k-mesh for the density of states): 81 to 83 s each on 16 vCPUs (Intel Xeon).", "Of these, the runs added for the analysis of the shells (methods run: r²SCAN) used 22 vCPU-minutes.", "Of these, the runs added for the analysis of the Fermi level (methods run: r²SCAN) used 22 vCPU-minutes.", "A calculation may also rest on runs that weren't added for it."]}}